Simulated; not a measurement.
{"formula": "La2Zn6In", "space_group": "P-3m1", "property": "relaxed structure and formation energy", "method": {"name": "r²SCAN", "program": "dft", "known_error": "On alloys and other crystals with few anions or none in our tests, it missed measured formation enthalpies by 0.05 eV per atom and volumes by 1.5% on average. Its competing phases and elements may have used any of our builds. Put on one zero, their energies agreed within 0.13 meV per atom in nine of ten, but about one magnetic run in fifty ended in another state."}, "notes": ["A learned potential took the relaxation's first steps, and DFT finished it. No distortion of lower symmetry was looked for, except any that an order of spins or orbitals brings, so the crystal may be unstable against one.", "The hull is built from a list of measured and predicted phases of these elements, in the same method. Most of those were relaxed by a learned potential and then loosely by DFT, which in a few left the potential's cell as it was.", "The states at the Fermi level are averaged over about 0.1 eV.", "The formation energy is relative to double hcp La, hcp Zn and tetragonal In.", "Our list of phases has no other structure of this formula, so none was compared."], "structure": {"cell": {"a": 5.971, "c": 5.945}, "sites": [["La", "2d", "1/3", "2/3", 0.1606], ["Zn", "6i", 0.183, 0.817, 0.647], ["In", "1a", 0, 0, 0]], "relaxed_in": "r²SCAN", "before_relaxation": {"source": "a calculated one from the Alexandria database", "space_group": "P-3m1", "cell": {"a": 6.031, "c": 5.961}, "sites": [["La", "2d", "1/3", "2/3", 0.1619], ["Zn", "6i", 0.1823, 0.8177, 0.6492], ["In", "1a", 0, 0, 0]]}}, "values": {"formation_energy_eV_per_atom": -0.369, "energy_above_hull_meV_per_atom": 63, "cohesive_energy_eV_per_atom": 2.49, "band_gap_eV": 0.0, "states_at_fermi_level_per_eV_per_atom": 0.54, "unenhanced_sommerfeld_coefficient_mJ_per_K2_per_mol_of_atoms": 1.28, "density_g_per_cm3": 7.1, "volume_Å3_per_atom": 20.4, "magnetic_order": "none", "dimensions_of_bonding": 3, "is_polar": false, "nearest_neighbours_Å": {"Zn–Zn": 2.58, "Zn–In": 2.83, "La–Zn": 3.2}, "neighbours": {"La": "12 Zn (6 at 3.20, 3 at 3.28 and 3 at 3.43 Å), 3 In at 3.58 Å and 3 La at 3.94 Å", "Zn": "4 Zn (2 at 2.58 and 2 at 2.69 Å), 1 In at 2.83 Å and 4 La (2 at 3.20, 1 at 3.28 and 1 at 3.43 Å) [2 more Zn at 3.28 Å]", "In": "6 Zn at 2.83 Å and 6 La at 3.58 Å [icosahedron]"}, "lowest_mixture_of_other_formulas": [{"formula": "LaZn4", "space_group": "Cmcm", "share_of_atoms": 0.389, "formation_energy_eV_per_atom": -0.372, "structure_is_from": "the Materials Project"}, {"formula": "LaZnIn", "space_group": "P6_3mc", "share_of_atoms": 0.333, "formation_energy_eV_per_atom": -0.6, "structure_is_from": "our own calculations"}, {"formula": "La3Zn22", "space_group": "I4_1/amd", "share_of_atoms": 0.278, "formation_energy_eV_per_atom": -0.314, "structure_is_from": "the Materials Project"}], "energy_above_that_mixture_meV_per_atom": 63}, "notes_on_the_results": {"notes": ["No lower state came from starting with parallel or opposed spins."]}, "run_times": {"relaxation_and_ground_state": ["The learned potential PET-MAD, first guess at the structure, which DFT may not use (9 atoms): 12 s on 4 vCPUs (AMD EPYC).", "r²SCAN single point, 8 runs (9 atoms): from 6 s (180 k-points, light settings) to 16 s (180 k-points, spin-polarised, light settings) on 4 vCPUs (AMD EPYC), summing to 98 s.", "r²SCAN single point, 4 runs (18 atoms, spin-polarised, light settings): from 7 s (108 k-points) to 11 s (90 k-points) on 16 vCPUs (AMD EPYC), summing to 38 s.", "r²SCAN relaxation (9 atoms, 336 k-points, 6 steps): 9 s on 16 vCPUs (AMD EPYC).", "r²SCAN single point with band energies (9 atoms, 336 k-points, bands at 177 k-points): 12 s on 16 vCPUs (AMD EPYC).", "Together these used 23 vCPU-minutes."]}}